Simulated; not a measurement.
{"formula": "Ti3Pd3Au2", "space_group": "P4/mmm", "property": "orbital make-up of the electronic states", "method": {"name": "r²SCAN, with Löwdin's projections of the states", "program": "our DFT code", "known_error": "In our tests on 61 crystals, our DFT code and VASP agreed within 0.05 eV on a centre and 1 point on a share nine times in ten, but another choice of orbitals often changes a share by 10 to 60% of itself, and typically moves a centre by 0.1 eV, or by 0.3 for an early metal's d and 0.7 for a metal's p."}, "notes": ["Our DFT code projects the states on free atoms' orbitals, made orthogonal by Löwdin's method, and our own script averages over energy, so counts and shares are approximate.", "A shell's centre is the mean energy of the middle 80% of its filled states, over all its element's atoms, and its marks are the means around their 10% and 90% points. Its count includes its share of the bonds, so a formally empty shell has one too.", "Energies are from the Fermi level, and states are counted down to −12 eV, or −17 for Ti 3d. A shell may have gaps between its marks, so its centre is a mean and needn't be a level. Weight in a distant band can pull a mark far out, and the centre too.", "Densities of states are of both spins, and are converged to about 5%, except beside narrow peaks and in dips. Those at the Fermi level are averaged over about 0.1 eV, so beside a steep edge they take in its tail.", "The rest of the states lies in shells that aren't named, such as most elements' outer s, or in no orbital, as between the atoms. Most metals' empty p shells aren't projected on, so their neighbours' counts and shares take in part of that weight.", "These states are calculated without spin–orbit coupling, which would split Au 5d.", "The remaining notes are on the crystal's structure and ground state.", "r²SCAN can give a metal moments that are too large, or that the real one lacks, and can choose the wrong order."], "caution": "The crystal's structure or ground state is in some doubt; see the notes after the results.", "values": {"filled_shells": {"Ti 3d": {"electrons_per_atom": 2.8, "centre_eV": -2.2, "lower_mark_eV": -5.4, "upper_mark_eV": -0.2}, "Pd 4d": {"electrons_per_atom": 9.2, "centre_eV": -3.63, "lower_mark_eV": -5.3, "upper_mark_eV": -2.2}, "Au 5d": {"electrons_per_atom": 9.6, "centre_eV": -5.25, "lower_mark_eV": -6.5, "upper_mark_eV": -3.1}}, "states_at_the_fermi_level_per_eV_per_atom": 0.71, "mean_states_per_eV_per_atom_in_ranges_from_the_fermi_level": {"−1.5 to 0 eV": 0.57, "−0.3 to 0 eV": 0.69, "0 to 0.3 eV": 0.87, "0 to 1.5 eV": 1.21}, "shares_at_the_fermi_level_percent": {"Ti 3d": 67, "Pd 4d": 11, "Au 5d": 3, "the rest": 19}, "states_at_the_fermi_level_per_eV_per_atom_of_its_element": {"Ti 3d": 1.26, "Pd 4d": 0.2, "Au 5d": 0.085}}, "structure": {"cell": {"a": 3.326, "c": 11.543}, "sites": [["Ti", "1a", 0, 0, 0], ["Ti", "2h", 0.5, 0.5, 0.3674], ["Pd", "1b", 0, 0, 0.5], ["Pd", "2g", 0, 0, 0.2605], ["Au", "2h", 0.5, 0.5, 0.1248]], "relaxed_in": "r²SCAN", "starting_structure": "a calculated one, made by putting other elements into a structure from the Materials Project or the Crystallography Open Database and relaxing it with the learned potential PET-OMat"}, "ground_state": {"method": "r²SCAN", "program": "our DFT code", "energy_above_hull_meV_per_atom": 40, "magnetic_order": "antiferromagnetic", "kind_of_order_is_decided_in_this_method": false}, "notes_on_the_results": {"notes": ["Within 1.5 eV of the Fermi level the density of states, per eV and atom and averaged over about 0.1 eV, is highest (1.83) at +1.40 eV. Within 1.5 eV of the Fermi level it is lowest (0.38) at −1.25 eV.", "The remaining notes are on the crystal's structure and ground state.", "The magnetic order is undecided, since the lowest states are too close to rank with confidence."]}, "run_times": {"this_property": ["Our DFT code, r²SCAN single point with density of states (16 atoms, 363 k-points, 1,200-point k-mesh for the density of states, spin-polarised): 64 s on 16 vCPUs (AMD EPYC)."]}}